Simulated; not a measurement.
{"formula": "HgPdSe2", "space_group": "C2/m", "property": "effective masses", "method": {"name": "r²SCAN+rVV10 without spin–orbit coupling or phonons, as the bare bands' conductivity masses, averaged over each edge's carriers at 300 K", "program": "The DFT code and BoltzTraP2 26.3.1"}, "notes": ["The layers lie in the bc plane.", "A carrier's mass is the harmonic mean over directions.", "The distance to the next band is the least at one k-point, among the states within 0.1 eV of the edge.", "Spin–orbit coupling on its heavy atoms can change the masses markedly.", "Coordinates of k are in the reciprocal axes of the conventional cell.", "The remaining notes are on the crystal's structure and ground state.", "Without spin–orbit coupling, a narrow gap in r²SCAN+rVV10 of a compound of Sb, Te, Hg or Tl can be too wide as well as too narrow."], "caution": "Some of these results are doubtful; see the notes after them.", "structure": {"cell": {"a": 8.238, "b": 3.652, "c": 6.391, "beta": 105.21}, "sites": [["Hg", "2a", 0, 0, 0], ["Pd", "2d", 0, 0.5, 0.5], ["Se", "4i", 0.1625, 0, 0.7177]], "relaxed_in": "r²SCAN+rVV10", "starting_structure": "a calculated one from the Alexandria database"}, "values": {"electron_mass_mₑ": 0.28, "electron_masses_by_direction_mₑ": {"along b": 0.19, "at 22° from [101]": 0.2, "at 7° from [10−1]": 3.8}, "electron_mass_within_layers_mₑ": 0.24, "electron_density_of_states_mass_mₑ": 1.1, "effective_density_of_conduction_states_at_300_K_per_cm3": 2.7e+19, "conduction_bottom_at": "near k = (0.96, 0.29, 0.02)", "distance_to_the_next_conduction_band_eV": 1.58, "hole_mass_mₑ": 0.66, "hole_masses_by_direction_mₑ": {"at 14° from [101]": 0.41, "along [10−1]": 0.79, "along b": 1.2}, "hole_mass_within_layers_mₑ": 0.76, "hole_density_of_states_mass_mₑ": 1.6, "effective_density_of_valence_states_at_300_K_per_cm3": 5.3e+19, "valence_top_at": "near k = (0.03, 0, −0.31)", "distance_to_the_next_valence_band_eV": 0.37}, "ground_state": {"method": "r²SCAN+rVV10", "program": "dft", "energy_above_hull_meV_per_atom": 35, "magnetic_order": "none"}, "notes_on_the_results": {"notes": ["HSE06 puts the valence top near k = (0.5, 0, −0.17), so the holes' masses may differ from these.", "The gap of these bands, 0.62 eV, is well under HSE06's with spin–orbit coupling, 1.11, so a light band's mass is probably too light."], "on_the_method": {"known_error": "These bands' gap is far from HSE06's, which our tests don't cover, and a light band's mass can then be off by a factor of two or more."}}, "run_times": {"this_property": ["r²SCAN+rVV10 single point with band energies, 6 runs (4 atoms, 240 k-points): from 9 s (bands at 2 k-points) to 27 s (bands at 249 k-points) on 4 vCPUs (Intel Xeon), summing to 2.0 min.", "BoltzTraP2, band interpolation and Boltzmann transport (4 atoms, 4 bands, 659 irreducible k-points): 12 s on 4 vCPUs (AMD EPYC).", "Together these used 8.7 vCPU-minutes."]}}